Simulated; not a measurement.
{"material": "amorphous Al₀.₇Sr₀.₃O₁.₃₅ on 4H-SiC", "family": "amorphous insulators on GaN and silicon carbide", "design": {"channel": "4H-SiC", "host": "Al", "guest": "Sr", "share": 0.3, "nitrogen": 0}, "what": "one periodic stack of amorphous Al₀.₇Sr₀.₃O₁.₃₅ and 4H-SiC(0001), with two interfaces", "formula": "Al32Sr14C120H24O74Si120", "method": "Quenched from the melt with the learned potential PET-MAD, and partly relaxed in r²SCAN with the channel's inner planes held. The barriers use this stack's line-up, HSE06 edges for the channel, and dielectric-dependent PBE0 edges for the vibrating glass. The channel is two mirrored halves, whose backs are capped with hydrogen and face each other across a gap.", "check_against_measurements": {"summary": "Barriers for holes were compared with 18 photoemission values from three groups, mostly of simple oxides on GaN. A change of insulator within one group's values was 0.63 eV off, against 1.03 eV for predicting no change, but among the metal oxides alone it was hardly better than predicting no change. Barriers for electrons failed the same check (1.6 eV off, no better than no change), and oxynitrides, the interface's own dipole and the other properties are unchecked.", "properties": {"barrier for holes": {"bar": "missed, with an error in a change of 0.63 eV, where 0.5 was allowed and predicting no change gives 1.03", "least_change_taken_as_resolved": "0.65 eV"}}, "failed": {"barrier for electrons": "an error in a change of 1.63 eV, against a bar of 0.50 and 1.60 for predicting no change"}}, "known_limit": "Against 12 measured cases on GaN and SiC, ten of this method's conduction edges were within about 0.8 eV, as often high as low. MgO's was about 3 eV too low, and that of an oxide of Al and Ti 1.5 eV too high. So a change in the barrier for electrons between insulators was no better than predicting none.", "caveats": ["By our own rule, a cell is partly crystallised if its cations' strongest Bragg peak is over half a perfect crystal's. Glassy ones have 0.15 to 0.4 of it, and some lie between.", "The hybrid's gaps of these glasses can miss those of real films by about 2 eV either way. Silica's is 9.9 eV against a measured 8.9 (Afanas'ev and Stesmans, 2000), and MgO's barriers on GaN are 2.3 eV for holes and 0.1 for electrons, against a measured 1.2 and 2.8 (Supardan and colleagues, 2019)."], "against_photoemission": "This very pair wasn't compared. In the check's Al₂O₃ on 4H-SiC, the insulator's conduction edge over the channel's valence edge is 0.82 eV below one group's measured value, and the barrier for holes is 0.71 eV above one group's measured value. This design may miss by another amount.", "quench_ps": 13.8, "partly_crystallised": false, "strongest_bragg_peak_of_the_cations": 0.222, "barriers_ev": {"electrons": 0.162, "holes": 3.308}, "r2scan_gap_at_one_k_point_ev": 2.321, "largest_force_left_ev_angstrom": 0.053, "structure_from_learned_potential": {"lattice_angstrom": [[9.228, 5.328, 0.0], [-9.228, 5.328, 0.0], [0.0, 0.0, 46.407]], "sites_fractional": [["Si", 0.0022, 0.5052, 0.5909], ["Si", 0.169, 0.836, 0.5918], ["Si", 0.001, 0.0018, 0.5926], ["Si", 0.1667, 0.3337, 0.5896], ["Si", 0.3339, 0.6676, 0.5906], ["Si", 0.3391, 0.1717, 0.5901], ["Si", 0.4985, 0.5029, 0.5894], ["Si", 0.6644, 0.835, 0.5927], ["Si", 0.503, 0.0055, 0.5904], ["Si", 0.6669, 0.3351, 0.5878], ["Si", 0.8307, 0.6632, 0.5897], ["Si", 0.8307, 0.1669, 0.5906], ["C", 0.1684, 0.6694, 0.5775], ["C", 0.3338, 0.0021, 0.5775], ["C", 0.1682, 0.1673, 0.5775], ["C", 0.3327, 0.5016, 0.5763], ["C", 0.4991, 0.8354, 0.5777], ["C", 0.502, 0.3384, 0.576], ["C", 0.6656, 0.6688, 0.5773], ["C", 0.8335, 0.0009, 0.5781], ["C", 0.6673, 0.169, 0.5757], ["C", 0.8353, 0.4998, 0.5761], ["C", 0.0004, 0.8339, 0.5782], ["C", 0.9996, 0.3354, 0.5779], ["Si", 0.167, 0.6673, 0.5365], ["Si", 0.333, 0.9999, 0.5365], ["Si", 0.1665, 0.1663, 0.5366], ["Si", 0.3333, 0.5005, 0.5359], ["Si", 0.4999, 0.8337, 0.5367], ["Si", 0.5001, 0.3343, 0.5356], ["Si", 0.6664, 0.6674, 0.5365], ["Si", 0.8332, 0.9998, 0.537], ["Si", 0.6668, 0.1667, 0.5357], ["Si", 0.8341, 0.4999, 0.5358], ["Si", 0.0002, 0.8338, 0.5369], ["Si", 0.9996, 0.3337, 0.5365], ["C", 0.1667, 0.5, 0.5228], ["C", 0.3333, 0.8333, 0.5228], ["C", 0.1667, 1.0, 0.5228], ["C", 0.3333, 0.3333, 0.5228], ["C", 0.5, 0.6667, 0.5228], ["C", 0.5, 0.1667, 0.5228], ["C", 0.6667, 0.5, 0.5228], ["C", 0.8333, 0.8333, 0.5228], ["C", 0.6667, 1.0, 0.5228], ["C", 0.8333, 0.3333, 0.5228], ["C", 0.0, 0.6667, 0.5228], ["C", 0.0, 0.1667, 0.5228], ["Si", 0.1667, 0.5, 0.482], ["Si", 0.3333, 0.8333, 0.482], ["Si", 0.1667, 1.0, 0.482], ["Si", 0.3333, 0.3333, 0.482], ["Si", 0.5, 0.6667, 0.482], ["Si", 0.5, 0.1667, 0.482], ["Si", 0.6667, 0.5, 0.482], ["Si", 0.8333, 0.8333, 0.482], ["Si", 0.6667, 1.0, 0.482], ["Si", 0.8333, 0.3333, 0.482], ["Si", 0.0, 0.6667, 0.482], ["Si", 0.0, 0.1667, 0.482], ["C", 0.1667, 0.6667, 0.4684], ["C", 0.3333, 0.0, 0.4684], ["C", 0.1667, 0.1667, 0.4684], ["C", 0.3333, 0.5, 0.4684], ["C", 0.5, 0.8333, 0.4684], ["C", 0.5, 0.3333, 0.4684], ["C", 0.6667, 0.6667, 0.4684], ["C", 0.8333, 0.0, 0.4684], ["C", 0.6667, 0.1667, 0.4684], ["C", 0.8333, 0.5, 0.4684], ["C", 0.0, 0.8333, 0.4684], ["C", 0.0, 0.3333, 0.4684], ["Si", 0.1667, 0.6667, 0.4277], ["Si", 0.3333, 0.0, 0.4277], ["Si", 0.1667, 0.1667, 0.4277], ["Si", 0.3333, 0.5, 0.4277], ["Si", 0.5, 0.8333, 0.4277], ["Si", 0.5, 0.3333, 0.4277], ["Si", 0.6667, 0.6667, 0.4277], ["Si", 0.8333, 0.0, 0.4277], ["Si", 0.6667, 0.1667, 0.4277], ["Si", 0.8333, 0.5, 0.4277], ["Si", 0.0, 0.8333, 0.4277], ["Si", 0.0, 0.3333, 0.4277], ["C", 1.0, 0.5, 0.4143], ["C", 0.1667, 0.8333, 0.4143], ["C", 0.0, 0.0, 0.4143], ["C", 0.1667, 0.3333, 0.4143], ["C", 0.3333, 0.6667, 0.4143], ["C", 0.3333, 0.1667, 0.4143], ["C", 0.5, 0.5, 0.4143], ["C", 0.6667, 0.8333, 0.4143], ["C", 0.5, 1.0, 0.4143], ["C", 0.6667, 0.3333, 0.4143], ["C", 0.8333, 0.6667, 0.4143], ["C", 0.8333, 0.1667, 0.4143], ["Si", 1.0, 0.5, 0.3735], ["Si", 0.1667, 0.8333, 0.3735], ["Si", 0.0, 0.0, 0.3735], ["Si", 0.1667, 0.3333, 0.3735], ["Si", 0.3333, 0.6667, 0.3735], ["Si", 0.3333, 0.1667, 0.3735], ["Si", 0.5, 0.5, 0.3735], ["Si", 0.6667, 0.8333, 0.3735], ["Si", 0.5, 1.0, 0.3735], ["Si", 0.6667, 0.3333, 0.3735], ["Si", 0.8333, 0.6667, 0.3735], ["Si", 0.8333, 0.1667, 0.3735], ["C", 0.1667, 0.6667, 0.3599], ["C", 0.3333, 0.0, 0.3599], ["C", 0.1667, 0.1667, 0.3599], ["C", 0.3333, 0.5, 0.3599], ["C", 0.5, 0.8333, 0.3599], ["C", 0.5, 0.3333, 0.3599], ["C", 0.6667, 0.6667, 0.3599], ["C", 0.8333, 0.0, 0.3599], ["C", 0.6667, 0.1667, 0.3599], ["C", 0.8333, 0.5, 0.3599], ["C", 0.0, 0.8333, 0.3599], ["C", 0.0, 0.3333, 0.3599], ["H", 0.1667, 0.6667, 0.3368], ["H", 0.3333, 0.0, 0.3368], ["H", 0.1667, 0.1667, 0.3368], ["H", 0.3333, 0.5, 0.3368], ["H", 0.5, 0.8333, 0.3368], ["H", 0.5, 0.3333, 0.3368], ["H", 0.6667, 0.6667, 0.3368], ["H", 0.8333, 0.0, 0.3368], ["H", 0.6667, 0.1667, 0.3368], ["H", 0.8333, 0.5, 0.3368], ["H", 0.0, 0.8333, 0.3368], ["H", 0.0, 0.3333, 0.3368], ["Si", 0.0044, 0.5029, 0.9984], ["Si", 0.1636, 0.8379, 0.003], ["Si", 0.9978, 0.0, 0.0005], ["Si", 0.1662, 0.3284, 0.999], ["Si", 0.3307, 0.6701, 0.0008], ["Si", 0.3312, 0.1674, 0.9983], ["Si", 0.5075, 0.506, 0.9967], ["Si", 0.6626, 0.8345, 0.0005], ["Si", 0.4995, 0.0015, 0.001], ["Si", 0.6649, 0.3275, 0.9986], ["Si", 0.8363, 0.669, 0.0013], ["Si", 0.83, 0.1662, 0.9978], ["C", 0.1652, 0.6685, 0.0145], ["C", 0.3341, 0.0037, 0.0137], ["C", 0.1654, 0.1649, 0.014], ["C", 0.3351, 0.5013, 0.0112], ["C", 0.4975, 0.8338, 0.0144], ["C", 0.5004, 0.3357, 0.0114], ["C", 0.6673, 0.6691, 0.0133], ["C", 0.8313, 0.0012, 0.0127], ["C", 0.6668, 0.1659, 0.014], ["C", 0.8334, 0.4977, 0.0123], ["C", 0.9979, 0.8363, 0.0154], ["C", 0.9997, 0.3331, 0.0117], ["Si", 0.1661, 0.6664, 0.0547], ["Si", 0.3339, 0.0014, 0.0544], ["Si", 0.1665, 0.1663, 0.0542], ["Si", 0.334, 0.4999, 0.0533], ["Si", 0.4995, 0.8334, 0.0547], ["Si", 0.5, 0.3341, 0.0531], ["Si", 0.6663, 0.6667, 0.0541], ["Si", 0.8331, 0.0006, 0.0539], ["Si", 0.6671, 0.1669, 0.0542], ["Si", 0.8333, 0.4989, 0.0536], ["Si", 0.9994, 0.8341, 0.0552], ["Si", 0.9996, 0.3331, 0.0533], ["C", 0.1667, 0.5, 0.0677], ["C", 0.3333, 0.8333, 0.0677], ["C", 0.1667, 1.0, 0.0677], ["C", 0.3333, 0.3333, 0.0677], ["C", 0.5, 0.6667, 0.0677], ["C", 0.5, 0.1667, 0.0677], ["C", 0.6667, 0.5, 0.0677], ["C", 0.8333, 0.8333, 0.0677], ["C", 0.6667, 1.0, 0.0677], ["C", 0.8333, 0.3333, 0.0677], ["C", 0.0, 0.6667, 0.0677], ["C", 0.0, 0.1667, 0.0677], ["Si", 0.1667, 0.5, 0.1085], ["Si", 0.3333, 0.8333, 0.1085], ["Si", 0.1667, 1.0, 0.1085], ["Si", 0.3333, 0.3333, 0.1085], ["Si", 0.5, 0.6667, 0.1085], ["Si", 0.5, 0.1667, 0.1085], ["Si", 0.6667, 0.5, 0.1085], ["Si", 0.8333, 0.8333, 0.1085], ["Si", 0.6667, 1.0, 0.1085], ["Si", 0.8333, 0.3333, 0.1085], ["Si", 0.0, 0.6667, 0.1085], ["Si", 0.0, 0.1667, 0.1085], ["C", 0.1667, 0.6667, 0.1221], ["C", 0.3333, 0.0, 0.1221], ["C", 0.1667, 0.1667, 0.1221], ["C", 0.3333, 0.5, 0.1221], ["C", 0.5, 0.8333, 0.1221], ["C", 0.5, 0.3333, 0.1221], ["C", 0.6667, 0.6667, 0.1221], ["C", 0.8333, 0.0, 0.1221], ["C", 0.6667, 0.1667, 0.1221], ["C", 0.8333, 0.5, 0.1221], ["C", 0.0, 0.8333, 0.1221], ["C", 0.0, 0.3333, 0.1221], ["Si", 0.1667, 0.6667, 0.1628], ["Si", 0.3333, 0.0, 0.1628], ["Si", 0.1667, 0.1667, 0.1628], ["Si", 0.3333, 0.5, 0.1628], ["Si", 0.5, 0.8333, 0.1628], ["Si", 0.5, 0.3333, 0.1628], ["Si", 0.6667, 0.6667, 0.1628], ["Si", 0.8333, 0.0, 0.1628], ["Si", 0.6667, 0.1667, 0.1628], ["Si", 0.8333, 0.5, 0.1628], ["Si", 0.0, 0.8333, 0.1628], ["Si", 0.0, 0.3333, 0.1628], ["C", 1.0, 0.5, 0.1762], ["C", 0.1667, 0.8333, 0.1762], ["C", 0.0, 0.0, 0.1762], ["C", 0.1667, 0.3333, 0.1762], ["C", 0.3333, 0.6667, 0.1762], ["C", 0.3333, 0.1667, 0.1762], ["C", 0.5, 0.5, 0.1762], ["C", 0.6667, 0.8333, 0.1762], ["C", 0.5, 1.0, 0.1762], ["C", 0.6667, 0.3333, 0.1762], ["C", 0.8333, 0.6667, 0.1762], ["C", 0.8333, 0.1667, 0.1762], ["Si", 1.0, 0.5, 0.217], ["Si", 0.1667, 0.8333, 0.217], ["Si", 0.0, 0.0, 0.217], ["Si", 0.1667, 0.3333, 0.217], ["Si", 0.3333, 0.6667, 0.217], ["Si", 0.3333, 0.1667, 0.217], ["Si", 0.5, 0.5, 0.217], ["Si", 0.6667, 0.8333, 0.217], ["Si", 0.5, 1.0, 0.217], ["Si", 0.6667, 0.3333, 0.217], ["Si", 0.8333, 0.6667, 0.217], ["Si", 0.8333, 0.1667, 0.217], ["C", 0.1667, 0.6667, 0.2306], ["C", 0.3333, 0.0, 0.2306], ["C", 0.1667, 0.1667, 0.2306], ["C", 0.3333, 0.5, 0.2306], ["C", 0.5, 0.8333, 0.2306], ["C", 0.5, 0.3333, 0.2306], ["C", 0.6667, 0.6667, 0.2306], ["C", 0.8333, 0.0, 0.2306], ["C", 0.6667, 0.1667, 0.2306], ["C", 0.8333, 0.5, 0.2306], ["C", 0.0, 0.8333, 0.2306], ["C", 0.0, 0.3333, 0.2306], ["H", 0.1667, 0.6667, 0.2537], ["H", 0.3333, 0.0, 0.2537], ["H", 0.1667, 0.1667, 0.2537], ["H", 0.3333, 0.5, 0.2537], ["H", 0.5, 0.8333, 0.2537], ["H", 0.5, 0.3333, 0.2537], ["H", 0.6667, 0.6667, 0.2537], ["H", 0.8333, 0.0, 0.2537], ["H", 0.6667, 0.1667, 0.2537], ["H", 0.8333, 0.5, 0.2537], ["H", 0.0, 0.8333, 0.2537], ["H", 0.0, 0.3333, 0.2537], ["O", 0.8168, 0.1724, 0.6258], ["Sr", 0.0185, 0.7524, 0.7186], ["O", 0.6773, 0.8639, 0.6959], ["Al", 0.1174, 0.6827, 0.6511], ["O", 0.8023, 0.7779, 0.923], ["O", 0.6739, 0.4107, 0.8715], ["Sr", 0.8199, 0.809, 0.6586], ["Al", 0.4813, 0.8418, 0.9421], ["O", 0.4296, 0.6947, 0.7233], ["Al", 0.674, 0.1879, 0.6434], ["Sr", 0.1984, 0.0479, 0.6613], ["O", 0.6388, 0.8307, 0.9651], ["Al", 0.6595, 0.1495, 0.9428], ["Al", 0.8707, 0.982, 0.8244], ["O", 0.3231, 0.69, 0.9651], ["O", 0.8256, 0.9828, 0.7489], ["O", 0.3176, 0.6455, 0.7793], ["Al", 0.63, 0.6974, 0.9403], ["Sr", 0.688, 0.4913, 0.7727], ["Al", 0.7755, 0.8253, 0.7691], ["O", 0.3674, 0.1906, 0.6248], ["O", 0.1399, 0.7439, 0.7877], ["O", 0.7612, 0.5982, 0.8244], ["Al", 0.1647, 0.1488, 0.9441], ["O", 0.4297, 0.1387, 0.9003], ["Al", 0.3094, 0.7751, 0.8042], ["O", 0.0247, 0.6982, 0.9233], ["O", 0.5106, 0.5042, 0.7135], ["O", 0.6535, 0.8286, 0.6273], ["Sr", 0.7745, 0.4905, 0.928], ["O", 0.9837, 0.0402, 0.6926], ["Al", 0.0757, 0.8781, 0.7882], ["O", 0.5779, 0.1342, 0.8487], ["Al", 0.6662, 0.4973, 0.7032], ["O", 0.8508, 0.6818, 0.9668], ["O", 0.0079, 0.0065, 0.6275], ["O", 0.3523, 0.1962, 0.8334], ["O", 0.6547, 0.4665, 0.6665], ["O", 0.1937, 0.0548, 0.7763], ["O", 0.2875, 0.6938, 0.8374], ["O", 0.9413, 0.6765, 0.8654], ["O", 0.9622, 0.6607, 0.6699], ["O", 0.1796, 0.8347, 0.6275], ["O", 0.95, 0.4521, 0.8373], ["O", 0.4315, 0.9577, 0.8049], ["Sr", 0.0738, 0.2101, 0.7548], ["Al", 0.3988, 0.5631, 0.756], ["Al", 0.819, 0.5035, 0.849], ["O", 0.1182, 0.6041, 0.7316], ["Sr", 0.1736, 0.0912, 0.8704], ["O", 0.8127, 0.1564, 0.9625], ["Sr", 0.6687, 0.0557, 0.781], ["O", 0.0335, 0.526, 0.9631], ["Al", 0.3182, 0.4917, 0.6425], ["O", 0.3147, 0.1605, 0.9635], ["O", 0.5072, 0.0007, 0.9656], ["O", 0.6602, 0.3333, 0.6243], ["O", 0.7258, 0.2567, 0.9103], ["O", 0.3986, 0.4092, 0.7771], ["O", 0.3283, 0.6498, 0.6265], ["O", 0.7108, 0.3829, 0.7221], ["Al", 0.9994, 0.3386, 0.8165], ["Al", 0.162, 0.7036, 0.949], ["O", 0.5159, 0.2275, 0.7849], ["O", 0.174, 0.3442, 0.625], ["Al", 0.8714, 0.7655, 0.8443], ["O", 0.8264, 0.3503, 0.6667], ["O", 0.0222, 0.4073, 0.7814], ["O", 0.8159, 0.6346, 0.6239], ["O", 0.4898, 0.6981, 0.9194], ["Al", 0.1429, 0.5373, 0.8518], ["O", 0.3139, 0.8296, 0.925], ["Sr", 0.9995, 0.2525, 0.6638], ["O", 0.0035, 0.5266, 0.6269], ["Sr", 0.41, 0.434, 0.8289], ["O", 0.5904, 0.126, 0.6779], ["O", 0.9994, 0.9966, 0.9642], ["O", 0.5348, 0.5314, 0.9611], ["Sr", 0.8537, 0.0354, 0.9181], ["O", 0.1581, 0.3922, 0.8374], ["O", 0.8344, 0.1832, 0.7127], ["Al", 0.2506, 0.5966, 0.7076], ["O", 0.6072, 0.6797, 0.7574], ["O", 0.8396, 0.9042, 0.8589], ["O", 0.5245, 0.0308, 0.6251], ["O", 0.2368, 0.7156, 0.68], ["O", 0.1657, 0.3041, 0.9644], ["Al", 0.4608, 0.1288, 0.8203], ["O", 0.4742, 0.4874, 0.626], ["Al", 0.7342, 0.261, 0.6992], ["Al", 0.332, 0.3653, 0.7064], ["Sr", 0.2468, 0.4734, 0.9254], ["O", 0.2433, 0.438, 0.732], ["O", 0.2617, 0.4772, 0.6789], ["Sr", 0.4911, 0.8634, 0.6639], ["O", 0.1366, 0.5773, 0.8873], ["Al", 0.599, 0.2281, 0.8825], ["O", 0.999, 0.9075, 0.8203], ["O", 0.132, 0.9816, 0.9224], ["O", 0.7688, 0.6839, 0.7109], ["O", 0.1337, 0.219, 0.9111], ["O", 0.3046, 0.2228, 0.7308], ["Al", 0.8278, 0.5058, 0.6487], ["O", 0.6621, 0.3023, 0.9638], ["O", 0.9072, 0.1519, 0.8126], ["O", 0.1451, 0.836, 0.9681], ["O", 0.7279, 0.872, 0.8017], ["O", 0.3569, 0.2991, 0.6726], ["O", 0.9136, 0.7793, 0.7674], ["Al", 0.1319, 0.5827, 0.7679], ["Al", 0.6036, 0.7034, 0.7177], ["Al", 0.0904, 0.7161, 0.8883], ["O", 0.2244, 0.8882, 0.8779], ["Al", 0.291, 0.9766, 0.9132], ["O", 0.6082, 0.9868, 0.9191], ["Al", 0.4936, 0.3488, 0.646], ["Al", 0.8285, 0.0142, 0.7113], ["Sr", 0.4596, 0.8737, 0.8751], ["Al", 0.9773, 0.8267, 0.9428], ["Al", 0.3576, 0.2186, 0.767]]}, "structure_after_r2scan": {"lattice_angstrom": [[9.228, 5.328, 0.0], [-9.228, 5.328, 0.0], [0.0, 0.0, 46.407]], "sites_fractional": [["Si", 0.0021, 0.5031, 0.5903], ["Si", 0.1683, 0.8338, 0.5916], ["Si", 0.0012, 0.0002, 0.5927], ["Si", 0.1656, 0.3315, 0.5893], ["Si", 0.3331, 0.6677, 0.5901], ["Si", 0.339, 0.1705, 0.5903], ["Si", 0.498, 0.5013, 0.5898], ["Si", 0.6652, 0.8332, 0.5929], ["Si", 0.5031, 0.0041, 0.5906], ["Si", 0.6678, 0.3334, 0.5878], ["Si", 0.8304, 0.661, 0.5898], ["Si", 0.8313, 0.165, 0.5906], ["C", 0.1678, 0.6682, 0.5771], ["C", 0.3338, 0.0009, 0.5777], ["C", 0.1684, 0.1659, 0.5775], ["C", 0.3327, 0.5008, 0.5765], ["C", 0.4998, 0.8345, 0.5778], ["C", 0.5023, 0.3372, 0.5764], ["C", 0.6654, 0.667, 0.5776], ["C", 0.8338, 0.9994, 0.5782], ["C", 0.6676, 0.1674, 0.5758], ["C", 0.8351, 0.4984, 0.5759], ["C", 0.9998, 0.8322, 0.5783], ["C", 0.9993, 0.3336, 0.5775], ["Si", 0.1668, 0.6671, 0.5363], ["Si", 0.333, 0.9997, 0.5366], ["Si", 0.1666, 0.1658, 0.5366], ["Si", 0.3335, 0.5004, 0.536], ["Si", 0.5001, 0.8336, 0.5368], ["Si", 0.5003, 0.3343, 0.5358], ["Si", 0.6662, 0.667, 0.5366], ["Si", 0.8333, 0.9995, 0.5371], ["Si", 0.6669, 0.1664, 0.5357], ["Si", 0.834, 0.4996, 0.5357], ["Si", 0.0001, 0.8334, 0.537], ["Si", 0.9994, 0.3333, 0.5364], ["C", 0.1667, 0.5, 0.5228], ["C", 0.3333, 0.8333, 0.5228], ["C", 0.1667, 1.0, 0.5228], ["C", 0.3333, 0.3333, 0.5228], ["C", 0.5, 0.6667, 0.5228], ["C", 0.5, 0.1667, 0.5228], ["C", 0.6667, 0.5, 0.5228], ["C", 0.8333, 0.8333, 0.5228], ["C", 0.6667, 1.0, 0.5228], ["C", 0.8333, 0.3333, 0.5228], ["C", 0.0, 0.6667, 0.5228], ["C", 0.0, 0.1667, 0.5228], ["Si", 0.1667, 0.5, 0.482], ["Si", 0.3333, 0.8333, 0.482], ["Si", 0.1667, 1.0, 0.482], ["Si", 0.3333, 0.3333, 0.482], ["Si", 0.5, 0.6667, 0.482], ["Si", 0.5, 0.1667, 0.482], ["Si", 0.6667, 0.5, 0.482], ["Si", 0.8333, 0.8333, 0.482], ["Si", 0.6667, 1.0, 0.482], ["Si", 0.8333, 0.3333, 0.482], ["Si", 0.0, 0.6667, 0.482], ["Si", 0.0, 0.1667, 0.482], ["C", 0.1667, 0.6667, 0.4684], ["C", 0.3333, 0.0, 0.4684], ["C", 0.1667, 0.1667, 0.4684], ["C", 0.3333, 0.5, 0.4684], ["C", 0.5, 0.8333, 0.4684], ["C", 0.5, 0.3333, 0.4684], ["C", 0.6667, 0.6667, 0.4684], ["C", 0.8333, 0.0, 0.4684], ["C", 0.6667, 0.1667, 0.4684], ["C", 0.8333, 0.5, 0.4684], ["C", 0.0, 0.8333, 0.4684], ["C", 0.0, 0.3333, 0.4684], ["Si", 0.1667, 0.6667, 0.4277], ["Si", 0.3333, 0.0, 0.4277], ["Si", 0.1667, 0.1667, 0.4277], ["Si", 0.3333, 0.5, 0.4277], ["Si", 0.5, 0.8333, 0.4277], ["Si", 0.5, 0.3333, 0.4277], ["Si", 0.6667, 0.6667, 0.4277], ["Si", 0.8333, 0.0, 0.4277], ["Si", 0.6667, 0.1667, 0.4277], ["Si", 0.8333, 0.5, 0.4277], ["Si", 0.0, 0.8333, 0.4277], ["Si", 0.0, 0.3333, 0.4277], ["C", 1.0, 0.5, 0.4143], ["C", 0.1667, 0.8333, 0.4143], ["C", 0.0, 0.0, 0.4143], ["C", 0.1667, 0.3333, 0.4143], ["C", 0.3333, 0.6667, 0.4143], ["C", 0.3333, 0.1667, 0.4143], ["C", 0.5, 0.5, 0.4143], ["C", 0.6667, 0.8333, 0.4143], ["C", 0.5, 1.0, 0.4143], ["C", 0.6667, 0.3333, 0.4143], ["C", 0.8333, 0.6667, 0.4143], ["C", 0.8333, 0.1667, 0.4143], ["Si", 1.0, 0.5, 0.3735], ["Si", 0.1667, 0.8333, 0.3735], ["Si", 0.0, 0.0, 0.3735], ["Si", 0.1667, 0.3333, 0.3735], ["Si", 0.3333, 0.6667, 0.3735], ["Si", 0.3333, 0.1667, 0.3735], ["Si", 0.5, 0.5, 0.3735], ["Si", 0.6667, 0.8333, 0.3735], ["Si", 0.5, 1.0, 0.3735], ["Si", 0.6667, 0.3333, 0.3735], ["Si", 0.8333, 0.6667, 0.3735], ["Si", 0.8333, 0.1667, 0.3735], ["C", 0.1667, 0.6667, 0.3599], ["C", 0.3333, 0.0, 0.3599], ["C", 0.1667, 0.1667, 0.3599], ["C", 0.3333, 0.5, 0.3599], ["C", 0.5, 0.8333, 0.3599], ["C", 0.5, 0.3333, 0.3599], ["C", 0.6667, 0.6667, 0.3599], ["C", 0.8333, 0.0, 0.3599], ["C", 0.6667, 0.1667, 0.3599], ["C", 0.8333, 0.5, 0.3599], ["C", 0.0, 0.8333, 0.3599], ["C", 0.0, 0.3333, 0.3599], ["H", 0.1667, 0.6667, 0.3368], ["H", 0.3333, 0.0, 0.3368], ["H", 0.1667, 0.1667, 0.3368], ["H", 0.3333, 0.5, 0.3368], ["H", 0.5, 0.8333, 0.3368], ["H", 0.5, 0.3333, 0.3368], ["H", 0.6667, 0.6667, 0.3368], ["H", 0.8333, 0.0, 0.3368], ["H", 0.6667, 0.1667, 0.3368], ["H", 0.8333, 0.5, 0.3368], ["H", 0.0, 0.8333, 0.3368], ["H", 0.0, 0.3333, 0.3368], ["Si", 0.0043, 0.5008, 0.9988], ["Si", 0.1634, 0.8357, 0.003], ["Si", 0.9979, 0.9979, 0.0007], ["Si", 0.165, 0.3255, 0.9992], ["Si", 0.3309, 0.6681, 0.0011], ["Si", 0.3313, 0.1657, 0.9987], ["Si", 0.5066, 0.5038, 0.997], ["Si", 0.6625, 0.8327, 0.0008], ["Si", 0.4991, 0.9997, 0.0013], ["Si", 0.6645, 0.326, 0.9991], ["Si", 0.8361, 0.6667, 0.0015], ["Si", 0.8297, 0.1648, 0.9982], ["C", 0.1655, 0.6672, 0.0146], ["C", 0.3337, 0.0015, 0.0137], ["C", 0.1652, 0.163, 0.0141], ["C", 0.3342, 0.4991, 0.0111], ["C", 0.4977, 0.8323, 0.0144], ["C", 0.5002, 0.3341, 0.0116], ["C", 0.6674, 0.6676, 0.0133], ["C", 0.8314, 0.9996, 0.0126], ["C", 0.6662, 0.1642, 0.0142], ["C", 0.8332, 0.496, 0.0125], ["C", 0.9979, 0.8344, 0.0154], ["C", 0.9994, 0.3313, 0.0119], ["Si", 0.1662, 0.6663, 0.0547], ["Si", 0.3337, 0.0009, 0.0544], ["Si", 0.1664, 0.1658, 0.0543], ["Si", 0.3338, 0.4995, 0.0533], ["Si", 0.4995, 0.8332, 0.0547], ["Si", 0.4999, 0.3338, 0.0532], ["Si", 0.6663, 0.6664, 0.0541], ["Si", 0.833, 0.0002, 0.0539], ["Si", 0.6669, 0.1664, 0.0543], ["Si", 0.8333, 0.4986, 0.0537], ["Si", 0.9995, 0.8339, 0.0552], ["Si", 0.9994, 0.3327, 0.0534], ["C", 0.1667, 0.5, 0.0677], ["C", 0.3333, 0.8333, 0.0677], ["C", 0.1667, 1.0, 0.0677], ["C", 0.3333, 0.3333, 0.0677], ["C", 0.5, 0.6667, 0.0677], ["C", 0.5, 0.1667, 0.0677], ["C", 0.6667, 0.5, 0.0677], ["C", 0.8333, 0.8333, 0.0677], ["C", 0.6667, 1.0, 0.0677], ["C", 0.8333, 0.3333, 0.0677], ["C", 0.0, 0.6667, 0.0677], ["C", 0.0, 0.1667, 0.0677], ["Si", 0.1667, 0.5, 0.1085], ["Si", 0.3333, 0.8333, 0.1085], ["Si", 0.1667, 1.0, 0.1085], ["Si", 0.3333, 0.3333, 0.1085], ["Si", 0.5, 0.6667, 0.1085], ["Si", 0.5, 0.1667, 0.1085], ["Si", 0.6667, 0.5, 0.1085], ["Si", 0.8333, 0.8333, 0.1085], ["Si", 0.6667, 1.0, 0.1085], ["Si", 0.8333, 0.3333, 0.1085], ["Si", 0.0, 0.6667, 0.1085], ["Si", 0.0, 0.1667, 0.1085], ["C", 0.1667, 0.6667, 0.1221], ["C", 0.3333, 0.0, 0.1221], ["C", 0.1667, 0.1667, 0.1221], ["C", 0.3333, 0.5, 0.1221], ["C", 0.5, 0.8333, 0.1221], ["C", 0.5, 0.3333, 0.1221], ["C", 0.6667, 0.6667, 0.1221], ["C", 0.8333, 0.0, 0.1221], ["C", 0.6667, 0.1667, 0.1221], ["C", 0.8333, 0.5, 0.1221], ["C", 0.0, 0.8333, 0.1221], ["C", 0.0, 0.3333, 0.1221], ["Si", 0.1667, 0.6667, 0.1628], ["Si", 0.3333, 0.0, 0.1628], ["Si", 0.1667, 0.1667, 0.1628], ["Si", 0.3333, 0.5, 0.1628], ["Si", 0.5, 0.8333, 0.1628], ["Si", 0.5, 0.3333, 0.1628], ["Si", 0.6667, 0.6667, 0.1628], ["Si", 0.8333, 0.0, 0.1628], ["Si", 0.6667, 0.1667, 0.1628], ["Si", 0.8333, 0.5, 0.1628], ["Si", 0.0, 0.8333, 0.1628], ["Si", 0.0, 0.3333, 0.1628], ["C", 1.0, 0.5, 0.1762], ["C", 0.1667, 0.8333, 0.1762], ["C", 0.0, 0.0, 0.1762], ["C", 0.1667, 0.3333, 0.1762], ["C", 0.3333, 0.6667, 0.1762], ["C", 0.3333, 0.1667, 0.1762], ["C", 0.5, 0.5, 0.1762], ["C", 0.6667, 0.8333, 0.1762], ["C", 0.5, 1.0, 0.1762], ["C", 0.6667, 0.3333, 0.1762], ["C", 0.8333, 0.6667, 0.1762], ["C", 0.8333, 0.1667, 0.1762], ["Si", 1.0, 0.5, 0.217], ["Si", 0.1667, 0.8333, 0.217], ["Si", 0.0, 0.0, 0.217], ["Si", 0.1667, 0.3333, 0.217], ["Si", 0.3333, 0.6667, 0.217], ["Si", 0.3333, 0.1667, 0.217], ["Si", 0.5, 0.5, 0.217], ["Si", 0.6667, 0.8333, 0.217], ["Si", 0.5, 1.0, 0.217], ["Si", 0.6667, 0.3333, 0.217], ["Si", 0.8333, 0.6667, 0.217], ["Si", 0.8333, 0.1667, 0.217], ["C", 0.1667, 0.6667, 0.2306], ["C", 0.3333, 0.0, 0.2306], ["C", 0.1667, 0.1667, 0.2306], ["C", 0.3333, 0.5, 0.2306], ["C", 0.5, 0.8333, 0.2306], ["C", 0.5, 0.3333, 0.2306], ["C", 0.6667, 0.6667, 0.2306], ["C", 0.8333, 0.0, 0.2306], ["C", 0.6667, 0.1667, 0.2306], ["C", 0.8333, 0.5, 0.2306], ["C", 0.0, 0.8333, 0.2306], ["C", 0.0, 0.3333, 0.2306], ["H", 0.1667, 0.6667, 0.2537], ["H", 0.3333, 0.0, 0.2537], ["H", 0.1667, 0.1667, 0.2537], ["H", 0.3333, 0.5, 0.2537], ["H", 0.5, 0.8333, 0.2537], ["H", 0.5, 0.3333, 0.2537], ["H", 0.6667, 0.6667, 0.2537], ["H", 0.8333, 0.0, 0.2537], ["H", 0.6667, 0.1667, 0.2537], ["H", 0.8333, 0.5, 0.2537], ["H", 0.0, 0.8333, 0.2537], ["H", 0.0, 0.3333, 0.2537], ["O", 0.8185, 0.1681, 0.6258], ["Sr", 0.0281, 0.7313, 0.7179], ["O", 0.6777, 0.8502, 0.6965], ["Al", 0.1218, 0.6769, 0.6506], ["O", 0.8024, 0.773, 0.9235], ["O", 0.6559, 0.3783, 0.8654], ["Sr", 0.8238, 0.8025, 0.6585], ["Al", 0.4821, 0.8393, 0.9425], ["O", 0.428, 0.6673, 0.7226], ["Al", 0.6764, 0.1838, 0.6434], ["Sr", 0.1982, 0.0354, 0.6609], ["O", 0.6379, 0.8273, 0.9651], ["Al", 0.6579, 0.147, 0.9433], ["Al", 0.8728, 0.9526, 0.8246], ["O", 0.3248, 0.6884, 0.9653], ["O", 0.8293, 0.966, 0.7491], ["O", 0.3191, 0.6145, 0.7788], ["Al", 0.6299, 0.6936, 0.9406], ["Sr", 0.6918, 0.4715, 0.7708], ["Al", 0.7797, 0.8062, 0.7686], ["O", 0.3674, 0.1901, 0.6252], ["O", 0.1431, 0.7153, 0.7867], ["O", 0.7694, 0.5728, 0.8227], ["Al", 0.1664, 0.1428, 0.9444], ["O", 0.4195, 0.1289, 0.899], ["Al", 0.3141, 0.747, 0.8032], ["O", 0.0257, 0.6901, 0.9232], ["O", 0.5225, 0.4845, 0.7157], ["O", 0.6557, 0.8245, 0.6275], ["Sr", 0.7745, 0.4869, 0.929], ["O", 0.9905, 0.0308, 0.694], ["Al", 0.0796, 0.8503, 0.7882], ["O", 0.5725, 0.0966, 0.851], ["Al", 0.6803, 0.4911, 0.7027], ["O", 0.8521, 0.6771, 0.967], ["O", 0.0092, 0.0038, 0.6278], ["O", 0.3545, 0.1641, 0.8325], ["O", 0.6545, 0.4591, 0.6662], ["O", 0.2021, 0.0283, 0.7777], ["O", 0.2875, 0.6732, 0.8373], ["O", 0.9337, 0.6404, 0.8662], ["O", 0.9634, 0.65, 0.6695], ["O", 0.178, 0.8295, 0.6274], ["O", 0.9543, 0.4227, 0.838], ["O", 0.4386, 0.9296, 0.8043], ["Sr", 0.0845, 0.1775, 0.7551], ["Al", 0.4033, 0.5342, 0.7558], ["Al", 0.8194, 0.4726, 0.8474], ["O", 0.1207, 0.5731, 0.7311], ["Sr", 0.1725, 0.0828, 0.8696], ["O", 0.812, 0.155, 0.9628], ["Sr", 0.6816, 0.0439, 0.7817], ["O", 0.0347, 0.5222, 0.9636], ["Al", 0.3115, 0.4927, 0.6412], ["O", 0.3163, 0.1585, 0.9638], ["O", 0.5071, 0.9977, 0.9657], ["O", 0.6662, 0.331, 0.6243], ["O", 0.7175, 0.254, 0.9105], ["O", 0.414, 0.3846, 0.7782], ["O", 0.3228, 0.6516, 0.6261], ["O", 0.7264, 0.3783, 0.7218], ["Al", 0.0134, 0.314, 0.8175], ["Al", 0.163, 0.6986, 0.9493], ["O", 0.5331, 0.2032, 0.787], ["O", 0.1718, 0.3405, 0.6245], ["Al", 0.8751, 0.7365, 0.844], ["O", 0.8293, 0.3439, 0.6666], ["O", 0.0285, 0.3765, 0.7819], ["O", 0.8149, 0.6295, 0.624], ["O", 0.4914, 0.6948, 0.9192], ["Al", 0.1491, 0.5154, 0.8526], ["O", 0.3142, 0.8231, 0.9248], ["Sr", 0.0045, 0.2431, 0.6641], ["O", 0.003, 0.5222, 0.6263], ["Sr", 0.4518, 0.4105, 0.8315], ["O", 0.5958, 0.1181, 0.6781], ["O", 0.0004, 0.9922, 0.9643], ["O", 0.5335, 0.5283, 0.9614], ["Sr", 0.8559, 0.0319, 0.9204], ["O", 0.1709, 0.3726, 0.8391], ["O", 0.8353, 0.1681, 0.7126], ["Al", 0.2545, 0.5887, 0.7055], ["O", 0.6096, 0.6626, 0.7574], ["O", 0.8366, 0.8688, 0.8584], ["O", 0.5248, 0.0279, 0.6253], ["O", 0.2388, 0.7224, 0.6812], ["O", 0.1624, 0.2971, 0.9647], ["Al", 0.4646, 0.0952, 0.8213], ["O", 0.4699, 0.485, 0.6268], ["Al", 0.7414, 0.2513, 0.6991], ["Al", 0.3514, 0.331, 0.711], ["Sr", 0.2478, 0.466, 0.9266], ["O", 0.2546, 0.3997, 0.732], ["O", 0.2481, 0.4789, 0.676], ["Sr", 0.4965, 0.8588, 0.6634], ["O", 0.1428, 0.5642, 0.8877], ["Al", 0.5906, 0.2065, 0.8822], ["O", 0.002, 0.8781, 0.8203], ["O", 0.1311, 0.9741, 0.9225], ["O", 0.7762, 0.6765, 0.7107], ["O", 0.1365, 0.2129, 0.9113], ["O", 0.3332, 0.1906, 0.7332], ["Al", 0.8288, 0.4976, 0.6475], ["O", 0.6618, 0.3002, 0.9643], ["O", 0.9187, 0.1271, 0.8147], ["O", 0.1439, 0.8305, 0.968], ["O", 0.7322, 0.8522, 0.8013], ["O", 0.3557, 0.2863, 0.6748], ["O", 0.9188, 0.7606, 0.7668], ["Al", 0.1342, 0.551, 0.7675], ["Al", 0.6063, 0.6872, 0.7177], ["Al", 0.0889, 0.697, 0.8883], ["O", 0.2157, 0.8709, 0.8774], ["Al", 0.2854, 0.9641, 0.9118], ["O", 0.6089, 0.9845, 0.9193], ["Al", 0.4885, 0.3461, 0.6469], ["Al", 0.8309, 0.0005, 0.7116], ["Sr", 0.4567, 0.8482, 0.8759], ["Al", 0.979, 0.8211, 0.9431], ["Al", 0.3714, 0.1909, 0.7702]]}, "definitions": "The barrier for holes is the channel's valence edge less the insulator's, and that for electrons is the insulator's conduction edge less the channel's. By our own rule, the glass's valence edge passes over one filled level for every 20 anions, which in oxides usually puts it 0.2 to 0.7 eV under the highest, and with nitrogen can put it further. Its conduction edge passes over up to as many empty levels that are spread over fewer than ten atoms.", "run_times": ["r²SCAN and HSE06 on the channel's crystal (8 atoms): 8 s on 16 vCPUs (Intel Xeon).", "melt, quench and vibrations of the glass with PET-MAD, 6 runs (115 atoms): 1,090 to 1,220 s each on 4 vCPUs (Intel Xeon).", "r²SCAN relaxation of the glass in the DFT code, 6 runs (115 atoms): 148 to 572 s each on 16 vCPUs (Intel Xeon).", "levels of the glass in the DFT code, once with HSE06 and twice with dielectric-dependent PBE0, 6 runs (115 atoms): 304 to 1,011 s each on 16 vCPUs (Intel Xeon).", "melt and quench of the insulator on the channel with PET-MAD, 10 runs (288 atoms): 1,109 to 3,029 s each on 16 vCPUs (AMD EPYC, Intel Xeon).", "r²SCAN relaxation of the stack in the DFT code, 10 runs (384 atoms): 246 to 637 s each on 16 vCPUs (Intel Xeon)."]}